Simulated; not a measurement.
{"material": "SnSb₂Te₄ on SnSe₂", "family": "stacked monolayers of unlike semiconductors", "design": {"first": "SnSe2", "second": "SnSb2Te4"}, "what": "The band offsets of one monolayer on another. The barrier for an electron is the second sheet's conduction edge less the first's, and for a hole the first's valence edge less the second's. Where a sheet's two faces are of different elements, the one named last faces the other sheet. A polar sheet's free structure may be given either way up. No sheet's stability was tested. Structures are Cartesian, in Å.", "method": "Each free sheet is relaxed in r²SCAN+rVV10 within its structure type, after a rough relaxation in PBEsol. Its band edges against the vacuum are HSE06's, with r²SCAN's shift by spin–orbit coupling. A slightly strained common cell, relaxed in r²SCAN+rVV10, adds the dipole that joining makes. It stands for a twisted or incommensurate stack, on which the spacing and binding depend. The sheets' mixing of states and screening of each other are left out, as are excitons, and an alloy is one ordered cell. All is in VASP, without spin polarisation.", "check_against_measurements": {"summary": "No barrier for electrons was scored against a measurement in this family. Five between dichalcogenides of Mo, W or Pt were missed by 0.07 eV on average (Baranowski 2017, Li 2021, Catanzaro 2023, Zhao 2024, Zhang 2025). The one that was found for another sheet, from MoS₂ into BN, is converted from two measurements for holes that disagree (Xing 2020, Huberich 2026), and the calculation is 1.3 eV under their mean. The barrier for holes failed its check, mostly through doubtful measurements that it missed by up to 2.8 eV, as from WSe₂ into SnS₂ (Zribi 2019). It was 0.4 to 0.5 eV too small into BN from three dichalcogenides (Ulstrup 2019, Sushko 2020, Magorrian 2022), and 0.4 too large from MoSe₂ into PbI₂ (Xiao 2020). From WS₂ into GaS it is 0.97 eV, against 0.58 for stoichiometric GaS and 0.92 for a sulphur-poor film (Lu 2021). The least change below is a guess from those misses. No binding energy was checked.", "properties": {"barrier for electrons": {"bar": "unchecked", "least_change_taken_as_resolved": "0.6 eV"}}, "failed": {"barrier for holes": "an error in a change of 1.12 eV, against a bar of 0.35 and 1.07 for predicting no change, mostly through three doubtful measurements among nine"}}, "caution": "Some of these results are doubtful; see the notes after them.", "first": {"name": "SnSe2", "formula": "SnSe2", "structure_type": "octahedra, like CdI₂", "edges_against_the_facing_vacuum_eV": {"r2SCAN": {"valence": -6.34, "conduction": -5.214}, "HSE06": {"valence": -6.574, "conduction": -5.08}, "HSE06_with_spin_orbit_shift": {"valence": -6.52, "conduction": -5.068}}, "edges_in_this_cell's_zone": ["Γ", "M"], "gap_eV": 1.452, "least_direct_gap_eV": 1.83, "vacuum_rise_from_far_to_facing_side_eV": -0.0, "before_relaxing": {"symbols": ["Se", "Sn", "Se"], "cell": [[3.7037, 0.0, 0.0], [-1.85185, 3.207498, 0.0], [0.0, 0.0, 16.922763]], "positions": [[-0.0, 2.138332, 7.0], [0.0, 0.0, 8.461381], [1.85185, 1.069166, 9.922763]]}, "relaxed": {"symbols": ["Se", "Sn", "Se"], "cell": [[3.819432, 0.0, 0.0], [-1.909716, 3.307725, 0.0], [0.0, 0.0, 17.158352]], "positions": [[-0.0, 2.20515, 7.0], [-0.0, 0.0, 8.579176], [1.909716, 1.102575, 10.158352]]}}, "second": {"name": "SnSb2Te4", "formula": "SnSb2Te4", "structure_type": "seven planes, like GeBi₂Te₄", "edges_against_the_facing_vacuum_eV": {"r2SCAN": {"valence": -5.018, "conduction": -4.162}, "HSE06": {"valence": -5.117, "conduction": -4.16}, "HSE06_with_spin_orbit_shift": {"valence": -5.003, "conduction": -4.419}}, "edges_in_this_cell's_zone": ["0.12 Å⁻¹ from Γ", "Γ"], "gap_eV": 0.585, "least_direct_gap_eV": 0.7, "vacuum_rise_from_far_to_facing_side_eV": 0.0, "before_relaxing": {"symbols": ["Sn", "Te", "Te", "Sb", "Sb", "Te", "Te"], "cell": [[4.36111, 0.0, 0.0], [-2.180555, 3.776832, 0.0], [0.0, 0.0, 25.060336]], "positions": [[0.0, 0.0, 12.530168], [0.0, 2.517888, 10.63714], [2.180555, 1.258944, 14.423196], [2.180555, 1.258944, 8.655442], [-0.0, 2.517888, 16.404894], [0.0, 0.0, 7.0], [0.0, 0.0, 18.060336]]}, "relaxed": {"symbols": ["Sn", "Te", "Te", "Sb", "Sb", "Te", "Te"], "cell": [[4.321106, 0.0, 0.0], [-2.160553, 3.742188, 0.0], [0.0, 0.0, 25.060537]], "positions": [[0.0, 0.0, 12.530268], [-0.0, 2.494792, 10.636823], [2.160553, 1.247396, 14.423714], [2.160553, 1.247396, 8.658553], [-0.0, 2.494792, 16.401983], [0.0, 0.0, 7.0], [0.0, 0.0, 18.060537]]}}, "alignment": "type II or III, which this method doesn't settle. In the free sheets the conduction edge of SnSe₂ is 0.06 eV below the valence edge of SnSb₂Te₄, and with the dipole it is 0.12 eV above", "barriers_from_first_into_second_eV": {"electron": 0.46, "hole": -1.327}, "stack": {"principal_strains": [[-0.0101, -0.0101], [0.0104, 0.0104]], "spacing_A": 3.508, "rigid_binding_meV_per_A2": 14.04, "rise_of_second_sheet_by_the_dipole_eV": -0.189, "before_relaxing": {"symbols": ["Se", "Sn", "Se", "Se", "Sn", "Se", "Se", "Sn", "Se", "Se", "Sn", "Se", "Sn", "Te", "Te", "Sb", "Sb", "Te", "Te", "Sn", "Te", "Te", "Sb", "Sb", "Te", "Te", "Sn", "Te", "Te", "Sb", "Sb", "Te", "Te"], "cell": [[7.562014, 0.0, 0.0], [-3.781007, 6.548896, 0.0], [0.0, 0.0, 31.647889]], "positions": [[-0.0, 2.182965, 7.0], [0.0, 0.0, 8.579176], [1.890503, 1.091483, 10.158352], [-1.890504, 5.457414, 7.0], [-1.890504, 3.274448, 8.579176], [-0.0, 4.365931, 10.158352], [3.781007, 2.182965, 7.0], [3.781007, 0.0, 8.579176], [5.671511, 1.091483, 10.158352], [1.890503, 5.457414, 7.0], [1.890503, 3.274448, 8.579176], [3.781007, 4.365931, 10.158352], [0.31, 4.535931, 19.117621], [1.570336, 2.352965, 21.011066], [-0.950336, 2.352965, 17.224175], [-0.950336, 2.352965, 22.989336], [1.570336, 2.352965, 15.245906], [0.31, 4.535931, 24.647889], [0.31, 4.535931, 13.587352], [4.091007, 2.352965, 19.117621], [5.351343, 0.17, 21.011066], [2.830671, 0.17, 17.224175], [2.830671, 0.17, 22.989336], [5.351343, 0.17, 15.245906], [4.091007, 2.352965, 24.647889], [4.091007, 2.352965, 13.587352], [0.31, 0.17, 19.117621], [-2.210672, 4.535931, 21.011066], [2.830671, 4.535931, 17.224175], [2.830671, 4.535931, 22.989336], [-2.210672, 4.535931, 15.245906], [0.31, 0.17, 24.647889], [0.31, 0.17, 13.587352]]}, "relaxed": {"symbols": ["Se", "Sn", "Se", "Se", "Sn", "Se", "Se", "Sn", "Se", "Se", "Sn", "Se", "Sn", "Te", "Te", "Sb", "Sb", "Te", "Te", "Sn", "Te", "Te", "Sb", "Sb", "Te", "Te", "Sn", "Te", "Te", "Sb", "Sb", "Te", "Te"], "cell": [[7.562014, 0.0, 0.0], [-3.781007, 6.548896, 0.0], [0.0, 0.0, 31.721849]], "positions": [[0.002553, 2.174695, 7.002547], [-0.000363, -0.000391, 8.602992], [1.900933, 1.096865, 10.198429], [-1.897139, 5.461934, 7.00301], [5.667677, 3.272127, 8.591551], [-0.010352, 4.35973, 10.167844], [3.786038, 2.185976, 7.0], [3.78094, 0.004091, 8.592185], [5.672716, 1.088404, 10.200119], [1.890524, 5.458167, 7.003732], [1.894123, 3.272515, 8.591909], [3.777223, 4.367931, 10.200154], [0.308657, 4.535699, 19.208503], [1.569572, 2.352805, 21.105805], [-0.950964, 2.357148, 17.321597], [-0.950016, 2.35269, 23.081074], [1.573805, 2.349438, 15.341146], [0.31134, 4.536708, 24.721262], [0.3221, 4.542328, 13.726093], [4.091673, 2.351625, 19.210504], [5.352134, 0.170594, 21.106183], [2.830606, 0.169547, 17.318867], [2.830407, 0.170029, 23.082037], [5.35396, 0.17221, 15.340086], [4.09157, 2.352537, 24.720607], [4.088634, 2.34966, 13.686345], [0.308739, 0.170318, 19.205335], [-2.21078, 4.53561, 21.10411], [2.832564, 4.533027, 17.317003], [2.829956, 4.535683, 23.081938], [-2.217168, 4.537797, 15.343993], [0.309896, 0.170127, 24.721849], [0.302533, 0.169131, 13.685546]]}}, "notes_on_the_results": {"warnings": ["Whatever its alignment is said to be, the junction has next to no gap, by HSE06's or r²SCAN's edges or at the k-points of the strained stack. Electrons can then cross between the sheets, which the stack's coarse k-mesh counts badly, so the dipole, the barriers and the type of alignment are unreliable."]}, "run_times": ["r²SCAN+rVV10 relaxation of a free sheet in VASP, on 8×8 k-points, 2 runs (3 to 7 atoms): 211 to 630 s each on 16 vCPUs (AMD EPYC).", "r²SCAN and HSE06 bands of a free sheet in VASP, on 12×12 k-points, 2 runs (3 to 7 atoms): 139 to 461 s each on 16 vCPUs (AMD EPYC, Intel Xeon).", "r²SCAN bands of a free sheet with spin–orbit coupling in VASP, on 24×24 k-points, 2 runs (3 to 7 atoms): 206 to 1,059 s each on 16 vCPUs (AMD EPYC, Intel Xeon).", "r²SCAN+rVV10 search for the stack's spacing in VASP, on 3×3 k-points (33 atoms): 739 s on 16 vCPUs (AMD EPYC).", "r²SCAN+rVV10 relaxation of the stack in VASP, on 3×3 k-points (33 atoms): 1,081 s on 16 vCPUs (AMD EPYC).", "r²SCAN+rVV10 energy and dipole of the stack in VASP, on 3×3 k-points (33 atoms): 316 s on 16 vCPUs (Intel Xeon).", "r²SCAN+rVV10 energy and dipole of the stack's lower sheet in VASP, on 3×3 k-points (12 atoms): 236 s on 16 vCPUs (AMD EPYC).", "r²SCAN+rVV10 energy and dipole of the stack's upper sheet in VASP, on 3×3 k-points (21 atoms): 372 s on 16 vCPUs (AMD EPYC)."]}